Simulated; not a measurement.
{"formula": "Tc3Se4I", "space_group": "P2_1/c", "property": "point defect", "of": {"defect": "Br on I's site"}, "method": {"name": "HSE06 supercell at one k-point, with the atoms held where r²SCAN+rVV10 left them after a search in PBEsol, and corrected for its size", "program": "VASP 6.6.1, with our DFT code for the band gap and the permittivities, and pydefect 0.10.1 for the correction"}, "notes": ["Charges from +2 to −2 were calculated, in a supercell of 64 atoms whose images lie 11.3 Å apart. There, at one mean-value k-point, away from Γ, VASP relaxed 15 defect structures with PBEsol, and then, with r²SCAN+rVV10, the best at each charge that the defect held. A relaxation stops, often at its first step in the second functional, once it is predicted to gain under 4 meV more in the first or 8 meV in the second, and that gain is counted. One that runs out of steps may have up to 50 meV left. The size correction (after Kumagai and Oba) uses a static permittivity of 8.2 to 11.9 by axis.", "An electron that might trap itself beside it wasn't sought. Only the nearest neighbours are listed, so longer bonds may be left out.", "The remaining notes are on the crystal's structure and ground state.", "With spin–orbit coupling a gap in r²SCAN+rVV10 is usually too narrow, so it needn't be nearer the real one than the gap without."], "caution": "The crystal's structure or ground state is in some doubt; see the notes after the results.", "structure": {"cell": {"a": 6.585, "b": 12.039, "c": 11.313, "beta": 115.6}, "sites": [["Tc", "4e", 0.0355, 0.1422, 0.4492], ["Tc", "4e", 0.0412, 0.0564, 0.6606], ["Tc", "4e", 0.3027, 0.5227, 0.0614], ["Se", "4e", 0.2215, 0.7102, 0.9584], ["Se", "4e", 0.2679, 0.0662, 0.3412], ["Se", "4e", 0.2996, 0.6029, 0.2634], ["Se", "4e", 0.3679, 0.1637, 0.6675], ["I", "4e", 0.112, 0.1335, 0.9084]], "relaxed_in": "r²SCAN+rVV10", "starting_structure": "a calculated one from the Materials Project"}, "values": {"host_band_gap_eV": 1.45, "stable_charges": [0], "transition_levels": []}, "ground_state": {"method": "r²SCAN+rVV10", "program": "our DFT code", "energy_above_hull_meV_per_atom": 0, "magnetic_order": "none"}, "notes_on_the_results": {"notes": ["VASP then ran HSE06 on one of the defect's structures and on the perfect cell, with the atoms held. Those are the states that were stable in r²SCAN or might become so, and the hybrid hasn't tested any other charge. The valence-band top is the perfect cell's highest level, moved by r²SCAN's step from its k-point to the true top, and the gap of 1.4 eV is HSE06's by our DFT code. These values leave out spin–orbit coupling, which narrows the ground state's gap by 0.17 eV.", "The defect is neutral at every Fermi level, with no level found in the gap. No positive state was found to be stable in the gap. No negative state was found to be stable in the gap.", "Counting from the valence-band top, the study from r²SCAN+rVV10's energies, in the same gap, has no level in the gap.", "At a charge of 0, it has 2 Tc at 2.66 to 2.68 Å, where I had 2 Tc at 2.79 to 2.82 Å.", "The remaining notes are on the crystal's structure and ground state.", "The ground state's band edges weren't searched for again with spin–orbit coupling, so its gap with that may be too wide.", "At its size, the gap in r²SCAN+rVV10 is typically 20 to 40% too narrow, by our tests, and can be under half the real one."], "on_the_method": {"known_error": "This sort of defect wasn't checked systematically, but donors' levels deeper than 0.1 eV were 0.3 eV from measured ones on average, and anion vacancies' 0.5 eV."}}, "run_times": {"this_property": ["Our DFT code, r²SCAN single point (32 atoms, 12 k-points): 40 s on 4 vCPUs (Intel Xeon).", "Our DFT code, r²SCAN single point (32 atoms, 63 k-points): 25 s on 16 vCPUs (AMD EPYC).", "Our DFT code, r²SCAN single point with band energies, 3 runs (32 atoms): from 15 s (12 k-points, bands at 11 k-points) to 35 s (12 k-points, bands at 48 k-points) on 16 vCPUs, summing to 71 s.", "Our DFT code, HSE06 single point with band energies (32 atoms, 12 k-points, bands at 1 k-point): 7.4 min on 32 vCPUs (Intel Xeon).", "Our DFT code, r²SCAN DFPT Γ-point phonons, permittivity and Born charges with their ground state (32 atoms, 36 k-points, further k-points of its own for the field's response): 15 min on 16 vCPUs (Intel Xeon).", "pydefect, finite-size charge corrections, 12 runs: 2 to 3 s each on 4 vCPUs, summing to 27 s.", "Its runs, timed or not, include those on the perfect crystal, and the semilocal search for the defect's structures."]}}